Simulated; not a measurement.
{"material": "amorphous SiO₂/largely crystalline HfO₂ with an oxide layer of 50% Be and 50% Zr", "family": "dipole layers between amorphous silica and largely crystalline hafnia", "design": {"dopant": "Zr", "codopant": "Be", "share": 50}, "added_cations_1e14_per_cm2": {"Be": 3.63, "Zr": 3.63}, "method": "Learned potentials made this structure. NEP89 quenched the two films, and PET-MAD relaxed them, and then, with every mass set to 25 u, melted the middle of the stack at 5000 K, held it at 3200 K for 4.5 ps, cooled it to 1400 K in 9 ps and then to 100 K, and relaxed it. r²SCAN at 500 eV (PAW, Γ point, dipole correction) then relaxed it for up to 12 steps, towards 0.12 eV/Å. Atoms tagged 0 stayed where the potentials put them, and those tagged 2 moved as one body. The undoped stacks' and crystalline oxides' values were calculated beforehand in the DFT code, with the same PAW files. A threshold shift is the vacuum step of a blank, which is the same stack with a layer of HfO₂, less this stack's.", "check_against_measurements": "This method missed its check: for six elements, differences between mean shifts were 0.32 V off, where 0.25 was allowed and predicting no change gives 0.44. That supports a large change's direction, and not its size. The other quantities are unchecked. No measured shift was compared for Be. No measured shift was compared for Zr.", "limits": "There is no silicon channel, gate metal or fixed charge, and the layer was put at the interface by hand. The potentials have no explicit long-range electrostatics. PET-MAD's energies favour large dipoles more than r²SCAN's do, so it probably exaggerates differences between layers. The slab's free faces can set its gap. The melt's height is fixed by an assumed volume for each oxide, which the added thickness mostly repeats.", "note": "This is one small glass. Its step scatters from glass to glass by 0.6 to 1.2 V, depending on the layer, so only the mean of many is a prediction. A state's shares are as the DFT code divides it among the atoms, and another division would give other shares.", "zero_of_the_shifts": "The blank only adds HfO₂ to HfO₂, which should shift nothing, yet its vacuum step lies 0.26 ± 0.05 V from that of the stack with no layer, for an unknown cause. So the zero of these shifts is unsure by about that much, and those from the blank were mostly more negative than the measured ones.", "threshold_shift_of_all_cells_V": {"mean": 0.034, "standard_error": 0.067, "cells": 128, "mean_from_the_stack_with_no_layer": 0.299}, "r2SCAN": {"vacuum_step_hafnia_less_silica_eV": -0.893, "slab_gap_eV": 3.831, "highest_filled_state_shares": {"O": 0.9, "Si": 0.0, "Hf": 0.0, "Be": 0.09, "Zr": 0.0}, "lowest_empty_state_shares": {"O": 0.42, "Si": 0.0, "Hf": 0.3, "Be": 0.0, "Zr": 0.27}, "threshold_shift_V": -0.968, "largest_force_left_eV_per_angstrom": 0.08, "dopants": {"Be": {"effective_coordination_number": 3.08, "oxygen_bond_angstrom": 1.554, "share_of_its_oxygens_on_Si": 0.3, "share_of_its_oxygens_on_Hf": 0.4}, "Zr": {"effective_coordination_number": 4.86, "oxygen_bond_angstrom": 2.053, "share_of_its_oxygens_on_Si": 0.19, "share_of_its_oxygens_on_Hf": 0.62}}, "Si_O_Si_bridges": 44, "oxygens_on_one_Si": 8, "O_O_bonds": 0}, "structure_from_the_learned_potentials": {"cell_angstrom": [10.5, 10.5, 28.0], "elements": "O O O O Si O Si O O O O O Si O O Si Si Si O Si Si O O O Si O Si O O Si O O O Si O O O O O Si Si O O Si O O O O O Si Si O O O O O O Si Si O Si O O O Si Si O O Si O O Si O Hf Hf O O O O O O O O O O O O Hf O O Hf Hf O O O Hf Hf O O Hf O Hf Hf O Hf Hf Hf Hf O O Hf O Hf O O O O O O O O O O Hf O O O O Hf Hf Hf Hf O O O O Hf O Hf O O Hf O O O Be Be O O O O Zr Be Zr O O O Be O Zr Zr O O O", "tags": "01001111001000010100011011110001001000001110110010001011111100011010110121211222221112211222122211121112112111222212111121112122211212222221211111111111111111111111", "positions_angstrom": [[7.958, 3.794, 7.41], [6.038, 8.548, 9.865], [5.118, 6.359, 5.11], [9.864, 5.05, 5.859], [2.878, 9.799, 9.273], [0.788, 2.838, 9.523], [3.374, 4.778, 10.59], [5.814, 9.961, 12.105], [9.252, 0.925, 7.562], [0.346, 1.408, 5.429], [6.106, 2.703, 11.944], [6.62, 9.999, 7.424], [1.799, 3.466, 8.373], [5.679, 4.941, 7.199], [5.818, 0.955, 5.251], [0.045, 7.807, 11.791], [1.825, 1.175, 6.106], [5.751, 8.484, 11.486], [1.164, 7.209, 6.317], [4.845, 2.131, 5.802], [5.746, 4.946, 5.566], [6.552, 3.539, 9.472], [6.948, 7.57, 12.13], [1.703, 10.051, 6.112], [1.014, 1.301, 9.963], [3.78, 5.614, 14.288], [7.988, 6.449, 11.564], [2.678, 4.136, 11.881], [5.318, 7.782, 7.44], [0.31, 5.913, 6.891], [3.46, 8.271, 5.765], [2.847, 6.307, 10.389], [8.858, 8.914, 8.591], [5.643, 9.071, 8.373], [2.714, 8.991, 10.631], [2.117, 8.838, 8.19], [7.311, 4.863, 5.102], [4.976, 3.59, 5.05], [1.847, 2.175, 7.394], [2.095, 8.552, 6.592], [9.366, 7.473, 9.15], [10.32, 7.783, 15.339], [8.547, 0.363, 10.247], [9.296, 1.217, 5.932], [9.92, 9.287, 12.095], [3.118, 3.938, 9.197], [4.357, 10.012, 8.691], [9.771, 6.56, 7.916], [8.201, 6.728, 9.976], [6.4, 3.652, 7.883], [5.002, 7.804, 5.84], [8.697, 2.614, 5.356], [0.108, 7.669, 10.171], [8.28, 0.032, 5.383], [0.318, 0.055, 9.21], [8.849, 3.538, 14.682], [4.956, 4.904, 10.896], [9.255, 10.444, 8.826], [9.37, 0.256, 11.672], [9.419, 6.74, 12.329], [6.719, 10.214, 5.787], [3.318, 1.574, 5.528], [5.481, 2.404, 7.312], [0.241, 1.199, 11.439], [10.346, 3.028, 14.649], [8.514, 4.124, 5.914], [2.534, 0.835, 9.75], [6.064, 8.851, 5.162], [6.276, 3.989, 11.003], [6.433, 4.202, 15.604], [1.253, 4.799, 7.624], [2.882, 7.591, 11.374], [6.218, 2.43, 21.126], [9.07, 9.327, 18.809], [7.682, 2.427, 22.519], [9.702, 0.708, 19.301], [10.112, 4.213, 19.317], [0.964, 5.93, 21.13], [0.965, 9.434, 21.126], [0.967, 2.433, 21.136], [8.94, 9.443, 20.929], [3.728, 7.684, 22.885], [5.017, 5.72, 17.265], [2.421, 7.972, 18.342], [2.125, 5.942, 17.044], [6.535, 4.175, 22.948], [3.692, 9.444, 20.93], [0.989, 0.86, 16.837], [2.287, 2.651, 17.133], [3.727, 4.182, 22.896], [5.104, 7.678, 21.42], [7.687, 5.927, 22.518], [7.551, 7.571, 19.404], [1.29, 7.682, 22.938], [8.943, 2.431, 20.937], [5.098, 0.68, 21.418], [6.05, 3.728, 17.533], [2.7, 0.587, 15.776], [4.743, 0.771, 19.392], [10.349, 0.683, 21.421], [0.097, 9.563, 17.368], [0.672, 7.489, 17.13], [6.376, 0.476, 16.531], [6.54, 7.678, 22.944], [3.455, 6.07, 18.614], [6.502, 1.076, 12.969], [7.687, 9.431, 22.515], [3.478, 2.374, 18.859], [10.285, 2.503, 17.444], [4.714, 2.18, 17.124], [2.437, 5.93, 22.515], [6.214, 9.429, 21.13], [2.435, 2.431, 22.524], [8.974, 4.182, 22.892], [4.924, 3.952, 19.226], [1.283, 0.68, 22.947], [5.837, 1.192, 14.761], [2.319, 0.95, 12.976], [4.804, 7.702, 19.239], [7.667, 4.392, 18.525], [8.974, 0.679, 22.893], [10.252, 7.616, 19.199], [2.407, 4.321, 19.017], [8.795, 6.056, 18.848], [6.532, 0.68, 22.944], [0.612, 3.095, 13.193], [3.725, 0.683, 22.892], [1.286, 4.184, 22.95], [10.352, 7.683, 21.416], [8.884, 2.546, 18.806], [3.591, 9.608, 18.811], [10.351, 4.179, 21.424], [6.084, 7.735, 15.825], [8.942, 5.933, 20.932], [8.979, 7.684, 22.886], [3.694, 5.928, 20.932], [2.436, 9.434, 22.514], [3.692, 2.435, 20.938], [5.099, 4.176, 21.424], [10.103, 5.767, 17.309], [6.216, 5.926, 21.133], [0.976, 4.242, 17.546], [8.348, 7.565, 17.181], [7.437, 4.936, 11.673], [4.386, 7.72, 11.991], [1.131, 1.726, 12.684], [2.832, 1.16, 14.32], [7.677, 9.818, 15.456], [3.416, 2.659, 14.669], [4.935, 9.651, 17.287], [7.549, 6.085, 14.496], [2.475, 4.161, 13.874], [7.804, 4.575, 14.844], [5.491, 5.971, 15.203], [0.892, 4.121, 15.375], [7.314, 9.889, 18.119], [0.112, 1.501, 15.14], [3.422, 2.066, 16.144], [7.317, 2.038, 17.554], [6.311, 8.097, 17.846], [8.335, 7.936, 15.202], [2.257, 0.595, 18.615], [1.547, 7.504, 12.349], [8.461, 0.865, 12.812]]}, "structure_after_r2SCAN": {"cell_angstrom": [10.5, 10.5, 28.0], "elements": "O O O O Si O Si O O O O O Si O O Si Si Si O Si Si O O O Si O Si O O Si O O O Si O O O O O Si Si O O Si O O O O O Si Si O O O O O O Si Si O Si O O O Si Si O O Si O O Si O Hf Hf O O O O O O O O O O O O Hf O O Hf Hf O O O Hf Hf O O Hf O Hf Hf O Hf Hf Hf Hf O O Hf O Hf O O O O O O O O O O Hf O O O O Hf Hf Hf Hf O O O O Hf O Hf O O Hf O O O Be Be O O O O Zr Be Zr O O O Be O Zr Zr O O O", "tags": "01001111001000010100011011110001001000001110110010001011111100011010110121211222221112211222122211121112112111222212111121112122211212222221211111111111111111111111", "positions_angstrom": [[7.958, 3.794, 7.41], [6.04, 8.556, 9.864], [5.118, 6.359, 5.11], [9.864, 5.05, 5.859], [2.878, 9.802, 9.276], [0.782, 2.833, 9.515], [3.357, 4.772, 10.614], [5.849, 9.952, 12.123], [9.252, 0.925, 7.562], [0.346, 1.408, 5.429], [6.112, 2.691, 11.955], [6.62, 9.999, 7.424], [1.799, 3.466, 8.373], [5.679, 4.941, 7.199], [5.818, 0.955, 5.251], [0.046, 7.799, 11.786], [1.825, 1.175, 6.106], [5.767, 8.483, 11.486], [1.164, 7.209, 6.317], [4.845, 2.131, 5.802], [5.746, 4.946, 5.566], [6.541, 3.531, 9.473], [6.968, 7.565, 12.108], [1.703, 10.051, 6.112], [1.013, 1.299, 9.965], [3.749, 5.638, 14.311], [7.995, 6.434, 11.548], [2.646, 4.145, 11.901], [5.318, 7.782, 7.44], [0.31, 5.913, 6.891], [3.46, 8.271, 5.765], [2.848, 6.307, 10.399], [8.858, 8.914, 8.591], [5.643, 9.071, 8.373], [2.72, 8.991, 10.63], [2.117, 8.838, 8.19], [7.311, 4.863, 5.102], [4.976, 3.59, 5.05], [1.847, 2.175, 7.394], [2.095, 8.552, 6.592], [9.367, 7.474, 9.15], [10.271, 7.823, 15.378], [8.563, 0.368, 10.25], [9.296, 1.217, 5.932], [9.902, 9.271, 12.095], [3.107, 3.936, 9.213], [4.357, 10.012, 8.691], [9.771, 6.56, 7.916], [8.199, 6.721, 9.96], [6.4, 3.652, 7.883], [5.002, 7.804, 5.84], [8.697, 2.614, 5.356], [0.112, 7.678, 10.164], [8.28, 0.032, 5.383], [0.327, 0.056, 9.197], [8.812, 3.596, 14.647], [4.942, 4.882, 10.912], [9.262, 10.443, 8.829], [9.373, 0.249, 11.681], [9.438, 6.7, 12.293], [6.719, 10.214, 5.787], [3.318, 1.574, 5.528], [5.481, 2.404, 7.312], [0.251, 1.182, 11.443], [10.301, 3.052, 14.653], [8.514, 4.124, 5.914], [2.535, 0.839, 9.752], [6.064, 8.851, 5.162], [6.268, 3.975, 11.006], [6.427, 4.263, 15.663], [1.253, 4.799, 7.624], [2.89, 7.594, 11.38], [6.122, 2.479, 21.166], [8.998, 9.377, 18.848], [7.587, 2.477, 22.558], [9.619, 0.756, 19.338], [10.035, 4.263, 19.354], [0.869, 5.98, 21.169], [0.87, 9.484, 21.165], [0.872, 2.482, 21.175], [8.845, 9.492, 20.968], [3.633, 7.733, 22.924], [4.954, 5.754, 17.289], [2.359, 8.018, 18.371], [2.066, 5.978, 17.085], [6.44, 4.225, 22.988], [3.596, 9.494, 20.969], [0.926, 0.905, 16.876], [2.219, 2.697, 17.171], [3.632, 4.231, 22.935], [5.009, 7.728, 21.459], [7.592, 5.976, 22.557], [7.474, 7.622, 19.442], [1.195, 7.732, 22.977], [8.848, 2.48, 20.976], [5.003, 0.73, 21.458], [5.988, 3.779, 17.573], [2.638, 0.633, 15.822], [4.67, 0.821, 19.424], [10.254, 0.732, 21.46], [0.034, 9.605, 17.417], [0.61, 7.536, 17.178], [6.306, 0.524, 16.577], [6.445, 7.727, 22.984], [3.397, 6.102, 18.648], [6.502, 1.075, 12.998], [7.592, 9.481, 22.554], [3.408, 2.417, 18.894], [10.218, 2.545, 17.494], [4.648, 2.237, 17.145], [2.342, 5.98, 22.554], [6.119, 9.479, 21.169], [2.34, 2.481, 22.563], [8.879, 4.231, 22.931], [4.842, 4.013, 19.256], [1.188, 0.729, 22.987], [5.795, 1.204, 14.771], [2.299, 0.908, 13.018], [4.727, 7.745, 19.276], [7.596, 4.44, 18.572], [8.879, 0.729, 22.933], [10.174, 7.662, 19.242], [2.328, 4.364, 19.06], [8.723, 6.103, 18.885], [6.436, 0.73, 22.983], [0.597, 3.071, 13.213], [3.63, 0.732, 22.931], [1.191, 4.233, 22.989], [10.257, 7.732, 21.456], [8.815, 2.599, 18.846], [3.52, 9.651, 18.849], [10.256, 4.229, 21.463], [6.035, 7.769, 15.863], [8.846, 5.982, 20.972], [8.884, 7.733, 22.925], [3.599, 5.977, 20.972], [2.341, 9.484, 22.553], [3.597, 2.484, 20.977], [5.004, 4.226, 21.463], [10.04, 5.815, 17.346], [6.12, 5.975, 21.172], [0.908, 4.289, 17.585], [8.293, 7.611, 17.232], [7.435, 4.926, 11.654], [4.398, 7.724, 11.986], [1.133, 1.705, 12.71], [2.799, 1.173, 14.358], [7.622, 9.855, 15.51], [3.338, 2.699, 14.698], [4.873, 9.69, 17.324], [7.519, 6.137, 14.519], [2.421, 4.213, 13.906], [7.772, 4.63, 14.868], [5.461, 6.016, 15.228], [0.836, 4.148, 15.395], [7.248, 9.931, 18.148], [0.029, 1.535, 15.187], [3.343, 2.111, 16.179], [7.245, 2.085, 17.599], [6.244, 8.141, 17.883], [8.292, 7.987, 15.254], [2.192, 0.64, 18.652], [1.55, 7.513, 12.348], [8.462, 0.86, 12.822]]}, "run_times": ["melt and quench of 2 cells with the learned potential PET-MAD, 64 runs (164 atoms): 2,131 to 5,766 s each on 4 vCPUs (AMD EPYC, Intel Xeon).", "r²SCAN relaxation, 128 runs (164 atoms): 101 to 643 s each on 16 vCPUs (AMD EPYC, Intel Xeon).", "HSE06 single point, 4 runs (164 atoms): 531 to 794 s each on 16 vCPUs (AMD EPYC, Intel Xeon)."]}